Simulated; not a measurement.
{"formula": "Pd9Au2Bi", "space_group": "P4/mmm", "property": "electric field gradients and quadrupole couplings", "method": {"name": "r²SCAN", "program": "our DFT code", "known_error": "These runs use's own PAW data, which differ from the ground state's."}, "notes": ["Spin–orbit coupling is left out, which can move the gradients at and beside Au and Bi. In our tests it moved some heavy elements' by next to nothing, and Bi's in Bi₂Se₃ by over half."], "caution": "Some of these results are doubtful; see the notes after them.", "values": {"sites": {"Pd1": {"Vzz_1e21_V_per_m2": -7.33, "asymmetry": 0.0, "isotope": "105Pd", "quadrupole_coupling_size_MHz": 117, "highest_NQR_line_MHz": 35.1}, "Pd2": {"Vzz_1e21_V_per_m2": -1.98, "asymmetry": 0.59, "isotope": "105Pd", "quadrupole_coupling_size_MHz": 31.6, "highest_NQR_line_MHz": 8.95}, "Pd3": {"Vzz_1e21_V_per_m2": 3.0, "asymmetry": 0.0, "isotope": "105Pd", "quadrupole_coupling_size_MHz": 47.9, "highest_NQR_line_MHz": 14.4}, "Pd4": {"Vzz_1e21_V_per_m2": -3.82, "asymmetry": 0.71, "isotope": "105Pd", "quadrupole_coupling_size_MHz": 61.0, "highest_NQR_line_MHz": 16.9}, "Au": {"Vzz_1e21_V_per_m2": 0.87, "asymmetry": 0.0, "isotope": "197Au", "quadrupole_coupling_size_MHz": 11.5, "highest_NQR_line_MHz": 5.75}, "Bi": {"Vzz_1e21_V_per_m2": -6.14, "asymmetry": 0.0, "Vzz_axis": "along c", "isotope": "209Bi", "quadrupole_coupling_size_MHz": 62.6, "highest_NQR_line_MHz": 10.4}}}, "structure": {"cell": {"a": 4.06, "c": 11.695}, "sites": [["Pd", "1a", 0, 0, 0], ["Pd", "2e", 0, 0.5, 0.5], ["Pd", "2g", 0, 0, 0.3359], ["Pd", "4i", 0, 0.5, 0.172], ["Au", "2h", 0.5, 0.5, 0.3382], ["Bi", "1c", 0.5, 0.5, 0]], "relaxed_in": "r²SCAN", "starting_structure": "a calculated one from the Alexandria database"}, "ground_state": {"method": "r²SCAN", "program": "our DFT code", "energy_above_hull_meV_per_atom": 14, "magnetic_order": "none"}, "notes_on_the_results": {"notes": ["The gradients are for atoms at rest. Vzz is the tensor's principal value of largest size. A coupling is the size of eQVzz/h, for the isotope's tabulated quadrupole moment Q (Stone, IAEA, INDC(NDS)-0833, 2021, and for Bi arXiv:2503.19488). A site's number counts its element's sites in the structure's order.", "At Bi, a coarser mesh of k-points changes the gradient by 5%.", "By Löwdin's projections in our DFT code, Bi's p orbital along the axis of Vzz holds 1.02 electrons, and the two across it 0.99 each on average. These counts move charge from anions to cations, so they compare only between sites with like neighbours, and to about 0.03 electron. In our tests an imbalance of under 0.2 electron followed the gradient poorly.", "The gradient at Pd1, Pd2, Pd3 and Pd4 is what is left of large parts that cancel. In our repeats of gradients over 0.3 × 10²¹ V/m² that passed our other checks, our DFT code's and VASP's sizes differed by over a quarter at 3 of 36 sites of Pd.", "The gradient at Au is less sure than the known error says. Those of linear gold(I) were 11 to 38% too small, and those of square-planar gold(III) up to 1.9 mm/s off, most of all where the measured one is near zero.", "At Pd1, Pd2, Pd3, Pd4 and Au, a coarser mesh of k-points may change the gradient by up to a quarter, or by 0.04 × 10²¹ V/m² where it is small."]}, "run_times": {"this_property": ["Our DFT code, r²SCAN single point with electric field gradients (12 atoms, 968 k-points): 81 s on 4 vCPUs (Intel Xeon).", "Our DFT code, r²SCAN single point with electric field gradients on a coarser k-mesh as a check (12 atoms, 432 k-points): 30 s on 4 vCPUs (Intel Xeon).", "Our DFT code, r²SCAN single point (12 atoms, 432 k-points): 29 s on 4 vCPUs (AMD EPYC).", "Together these used 9.3 vCPU-minutes."]}}